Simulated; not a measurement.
{"formula": "K4Na2BiP", "space_group": "P-6m2", "property": "Bader charges", "method": {"name": "r²SCAN+rVV10, with Bader's analysis of the density", "program": "our DFT code", "known_error": "In our tests on over 100 crystals, our DFT code's and VASP's mean charges of an element differed by 0.01 e in the median, and by about 0.3 e at most, in perchlorates, where our DFT code's match a calculation with all the electrons."}, "notes": ["A Bader charge is not an oxidation state: in a salt it's usually smaller, and in an alloy it also counts how the atoms share the space.", "Our own script averages the atoms' charges, and gives any maximum of the density on a bond between two like atoms of a non-metal or metalloid to those atoms.", "The values leave out spin–orbit coupling.", "The remaining notes are on the crystal's structure and ground state.", "Without spin–orbit coupling, the gap in r²SCAN+rVV10 of a compound of Pb, Bi or Po can be far wider than the real one, as it is in PbTe and Bi₂Te₃.", "With spin–orbit coupling a gap in r²SCAN+rVV10 is usually too narrow, so it needn't be nearer the real one than the gap without."], "structure": {"cell": {"a": 5.448, "c": 10.642}, "sites": [["K", "2g", 0, 0, 0.3453], ["K", "2h", "1/3", "2/3", 0.1775], ["Na", "1e", "2/3", "1/3", 0], ["Na", "1f", "2/3", "1/3", 0.5], ["Bi", "1a", 0, 0, 0], ["P", "1d", "1/3", "2/3", 0.5]], "relaxed_in": "r²SCAN+rVV10", "starting_structure": "a calculated one from the Open Quantum Materials Database"}, "values": {"mean_charges_e": {"K": 0.7, "Na": 0.75, "Bi": -2.12, "P": -2.18}, "mean_basin_volumes_Å3": {"K": 25.5, "Na": 14.0, "Bi": 78.4, "P": 65.1}}, "ground_state": {"method": "r²SCAN+rVV10", "program": "our DFT code", "energy_above_hull_meV_per_atom": 22, "magnetic_order": "none"}, "run_times": {"this_property": ["Our DFT code, r²SCAN+rVV10 single point with Bader charges (8 atoms, 196 k-points): 31 s on 4 vCPUs (Intel Xeon)."]}}